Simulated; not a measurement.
{"formula": "Nb8C2N", "space_group": "C2/m", "property": "orbital make-up of the electronic states", "method": {"name": "r²SCAN, with Löwdin's projections of the states", "program": "our DFT code", "known_error": "In our tests on 61 crystals, our DFT code and VASP agreed within 0.05 eV on a centre and 1 point on a share nine times in ten, but another choice of orbitals often changes a share by 10 to 60% of itself, and typically moves a centre by 0.1 eV, or by 0.3 for an early metal's d and 0.7 for a metal's p."}, "notes": ["Our DFT code projects the states on free atoms' orbitals, made orthogonal by Löwdin's method, and our own script averages over energy, so counts and shares are approximate.", "A shell's centre is the mean energy of the middle 80% of its filled states, over all its element's atoms, and its marks are the means around their 10% and 90% points. Its count includes its share of the bonds, so a formally empty shell has one too.", "What a shell has below the lowest energy that is counted, as in the 2s bands of N, O and F, is left out, so its count can be short.", "Energies are from the Fermi level, and states are counted down to −12 eV. A shell may have gaps between its marks, so its centre is a mean and needn't be a level. Weight in a distant band can pull a mark far out, and the centre too.", "Densities of states are of both spins, and are converged to about 5%, except beside narrow peaks and in dips. Those at the Fermi level are averaged over about 0.1 eV, so beside a steep edge they take in its tail.", "The rest of the states lies in shells that aren't named, such as most elements' outer s, or in no orbital, as between the atoms. Most metals' empty p shells aren't projected on, so their neighbours' counts and shares take in part of that weight."], "values": {"filled_shells": {"Nb 4d": {"electrons_per_atom": 4.0, "centre_eV": -2.45, "lower_mark_eV": -5.7, "upper_mark_eV": -0.7}, "C 2p": {"electrons_per_atom": 3.2, "centre_eV": -4.18, "lower_mark_eV": -5.7, "upper_mark_eV": -2.0}, "N 2p": {"electrons_per_atom": 4.0, "centre_eV": -5.96, "lower_mark_eV": -6.6, "upper_mark_eV": -3.2}}, "states_at_the_fermi_level_per_eV_per_atom": 0.5, "mean_states_per_eV_per_atom_in_ranges_from_the_fermi_level": {"−1.5 to 0 eV": 0.64, "−0.3 to 0 eV": 0.48, "0 to 0.3 eV": 0.46, "0 to 1.5 eV": 0.63}, "shares_at_the_fermi_level_percent": {"Nb 4d": 89, "C 2p": 3, "N 2p": 1, "the rest": 6}, "states_at_the_fermi_level_per_eV_per_atom_of_its_element": {"Nb 4d": 0.62, "C 2p": 0.081, "N 2p": 0.071}}, "structure": {"cell": {"a": 9.663, "b": 7.339, "c": 4.64, "beta": 92.43}, "sites": [["Nb", "4i", 0.1602, 0, 0.7203], ["Nb", "4i", 0.3888, 0, 0.2426], ["Nb", "8j", 0.116, 0.2116, 0.2387], ["C", "4i", 0.3851, 0, 0.7392], ["N", "2a", 0, 0, 0]], "relaxed_in": "r²SCAN", "starting_structure": "a calculated one from the Alexandria database"}, "ground_state": {"method": "r²SCAN", "program": "our DFT code", "energy_above_hull_meV_per_atom": 83, "magnetic_order": "none"}, "notes_on_the_results": {"notes": ["Within 1.5 eV of the Fermi level the density of states, per eV and atom and averaged over about 0.1 eV, is highest (0.88) at −1.35 eV. Within 1.5 eV of the Fermi level it is lowest (0.39) at −0.35 eV."]}, "run_times": {"this_property": ["Our DFT code, r²SCAN single point with density of states (11 atoms, 288 k-points, 1,694-point k-mesh for the density of states): 58 s on 16 vCPUs (Intel Xeon)."]}}